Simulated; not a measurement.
{"formula": "AgMgGaF6", "space_group": "P-31c", "property": "point defect", "of": {"defect": "F vacancy"}, "method": {"name": "DD-RSH-CAM supercell at one k-point, with the atoms held where r²SCAN left them after a search in PBEsol, and corrected for its size", "program": "VASP 6.6.1, with our DFT code for the band gap and the permittivities, and pydefect 0.10.1 for the correction", "known_error": "Seven anion vacancies' levels were 0.2 eV from measured ones on average."}, "notes": ["Charges from +1 to −1 were calculated, in a supercell of 72 atoms whose images lie 10.3 Å apart. There, at one mean-value k-point, away from Γ, VASP relaxed seven defect structures with PBEsol, and then, with r²SCAN, the best at each charge that the defect held. A relaxation stops, often at its first step in the second functional, once it is predicted to gain under 4 meV more in the first or 8 meV in the second, and that gain is counted. One that runs out of steps may have up to 50 meV left. The size correction (after Kumagai and Oba) uses a static permittivity of 5.6.", "Only the nearest neighbours are listed, so longer bonds may be left out.", "In our tests on seven alkali halides, DD-RSH-CAM's gap was within 0.45 eV of the measured one in five, and 0.8 and 1.3 eV too wide in the two fluorides. So this gap may be too wide, and levels may lie nearer one edge or both than is given.", "The remaining notes are on the crystal's structure and ground state.", "r²SCAN puts Cu's and Ag's filled d levels too high, so such a compound's gap is typically 1 to 2 eV too narrow, and can close."], "caution": "Some of these results are doubtful; see the notes after them.", "values": {"host_band_gap_eV": 8.63, "stable_charges": [1, -1], "transition_levels": [{"charges": "+1/-1", "above_valence_band_eV": 6.1, "below_conduction_band_eV": 2.53}]}, "structure": {"cell": {"a": 5.202, "c": 10.284}, "sites": [["Ag", "2b", 0, 0, 0], ["Mg", "2c", "1/3", "2/3", 0.25], ["Ga", "2d", "2/3", "1/3", 0.25], ["F", "12i", 0.0132, 0.3806, 0.6482]], "relaxed_in": "r²SCAN", "starting_structure": "a calculated one from the Alexandria database"}, "ground_state": {"method": "r²SCAN", "program": "our DFT code", "energy_above_hull_meV_per_atom": 28, "magnetic_order": "none"}, "notes_on_the_results": {"notes": ["VASP then ran DD-RSH-CAM on three of the defect's structures and on the perfect cell, with the atoms held. Those are the states that were stable in r²SCAN or might become so, and the hybrid hasn't tested any other charge. The valence-band top is the perfect cell's highest level, moved by r²SCAN's step from its k-point to the true top, and the gap of 8.6 eV is DD-RSH-CAM's by our DFT code. DD-RSH-CAM's share of exact exchange falls from 100% at short range to 46% at long range, which is the inverse of the crystal's electronic permittivity, and is half way between at 0.3 Å.", "As the Fermi level rises through the gap, the defect's charge goes from +1 to −1. (+1/−1) lies 6.10 eV above the valence-band top and 2.53 eV below the conduction-band bottom. It takes more than one electron at once (negative U), and there the charge 0 lies 0.24 eV higher.", "Counting from the valence-band top, the study from r²SCAN's energies, in HSE06's gap of 4.6 eV, has (+1/−1) at 2.84 eV. That puts (+1/−1) 1.72 eV below HSE06's conduction-band bottom.", "At a charge of +1, its nearest Ga (at first 1.90 Å away) moves about 0.3 Å outwards, and its nearest Mg (at first 1.99 Å away) moves about 0.3 Å outwards. At a charge of −1, one Ag atom nearby moves 1.4 Å towards the site, and then has 1 Ga at 2.49 Å, 5 F at 2.61 to 3.03 Å and 1 Mg at 2.89 Å.", "At a charge of 0, DD-RSH-CAM leaves a force of 0.8 eV/Å, net of any in the perfect cell, on an atom of a localised state that misses being stable by 0.24 eV, so that state might gain up to some tenths of an eV by relaxing."]}, "run_times": {"this_property": ["Our DFT code, r²SCAN DFPT permittivity and Born charges with their ground state (18 atoms, 75 k-points, further k-points of its own for the field's response): 21 s on 16 vCPUs (AMD EPYC).", "Our DFT code, RPA@r²SCAN dielectric matrix at one q-point with its ground state (18 atoms, 4 k-points, 1,006 empty bands, 150 eV screening cutoff): 30 s on 16 vCPUs (Intel Xeon).", "Our DFT code, DD-RSH-CAM single point (18 atoms, 48 k-points): 64 s on 16 vCPUs (Intel Xeon).", "Our DFT code, DD-RSH-CAM's screened stand-in single point with band energies (18 atoms, 48 k-points, bands at 2 k-points): 41 s on 16 vCPUs (AMD EPYC).", "Our DFT code, r²SCAN single point, 2 runs (18 atoms): 8 s (48 k-points) and 14 s (196 k-points) on 4 vCPUs (AMD EPYC).", "Our DFT code, HSE06 single point with band energies (18 atoms, 48 k-points, bands at 2 k-points): 78 s on 16 vCPUs (Intel Xeon).", "Our DFT code, r²SCAN single point with band energies (18 atoms, 108 k-points, bands at 4 k-points): 12 s on 4 vCPUs (AMD EPYC).", "Our DFT code, r²SCAN DFPT Γ-point phonons, permittivity and Born charges with their ground state (18 atoms, 75 k-points, further k-points of its own for the field's response): 42 s on 16 vCPUs (AMD EPYC).", "pydefect, finite-size charge corrections, 8 runs: 2 to 3 s each on 4 vCPUs, summing to 19 s.", "Its runs, timed or not, include those on the perfect crystal, and the semilocal search for the defect's structures."]}}